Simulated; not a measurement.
{"formula": "Sc4W2Sn3C3", "space_group": "C2/c", "property": "relaxed structure and formation energy", "method": {"name": "r²SCAN", "program": "dft", "known_error": "On alloys and other crystals with few anions or none in our tests, it missed measured formation enthalpies by 0.05 eV per atom and volumes by 1.5% on average. Its competing phases and elements may have used any of our builds. Put on one zero, their energies agreed within 0.13 meV per atom in nine of ten, but about one magnetic run in fifty ended in another state."}, "notes": ["A learned potential took the relaxation's first steps, and DFT finished it. No distortion of lower symmetry was looked for, except any that an order of spins or orbitals brings, so the crystal may be unstable against one.", "The values with spin–orbit coupling rest on a further run, with no atom moved. All the others leave it out.", "The hull is built from a list of measured and predicted phases of these elements, in the same method. Most of those were relaxed by a learned potential and then loosely by DFT, which in a few left the potential's cell as it was.", "In our tests the cohesive energies of 22 transition metals missed by 0.4 eV per atom on average, and a compound carries its elements' errors in proportion.", "The states at the Fermi level are averaged over about 0.1 eV.", "A label such as Sc1 counts that element's sites, in the structure's order.", "Our list of phases has no other structure of this formula, so none was compared.", "r²SCAN puts grey tin, the reference for Sn, about 0.1 eV per atom too far below white tin, the metal (against the real difference in Mehl et al., arXiv:2010.07168). So a metal's formation energy can be about 0.1 eV too high for each Sn atom, as our fit to measured intermetallics also finds, with a wide scatter. That changes its energy above the hull only where elemental Sn is a competing phase."], "structure": {"cell": {"a": 9.836, "b": 5.712, "c": 14.387, "beta": 102.94}, "sites": [["Sc", "8f", 0.1117, 0.0738, 0.0876], ["Sc", "8f", 0.2162, 0.0896, 0.4123], ["W", "8f", 0.0662, 0.4104, 0.9262], ["Sn", "4e", 0, 0.8859, 0.25], ["Sn", "8f", 0.1541, 0.4315, 0.2487], ["C", "4c", 0.25, 0.25, 0], ["C", "8f", 0.0781, 0.2651, 0.5]], "relaxed_in": "r²SCAN", "before_relaxation": {"source": "a calculated one from the Open Quantum Materials Database", "space_group": "C2/c", "cell": {"a": 9.836, "b": 5.717, "c": 14.497, "beta": 102.87}, "sites": [["Sc", "8f", 0.1117, 0.0737, 0.0873], ["Sc", "8f", 0.2164, 0.0888, 0.4127], ["W", "8f", 0.0658, 0.4105, 0.9258], ["Sn", "4e", 0, 0.8873, 0.25], ["Sn", "8f", 0.1557, 0.4271, 0.2486], ["C", "4c", 0.25, 0.25, 0], ["C", "8f", 0.0782, 0.2645, 0.5001]]}}, "values": {"formation_energy_eV_per_atom": -0.573, "energy_above_hull_meV_per_atom": 0, "cohesive_energy_eV_per_atom": 5.96, "band_gap_eV": 0.0, "states_at_fermi_level_per_eV_per_atom": 0.24, "unenhanced_sommerfeld_coefficient_mJ_per_K2_per_mol_of_atoms": 0.56, "density_g_per_cm3": 7.92, "volume_Å3_per_atom": 16.41, "magnetic_order": "none", "formation_energy_with_spin_orbit_eV_per_atom": -0.566, "band_gap_with_spin_orbit_eV": 0.0, "states_at_fermi_level_with_spin_orbit_per_eV_per_atom": 0.23, "dimensions_of_bonding": 3, "is_polar": false, "nearest_neighbours_Å": {"W–C": 2.09, "Sc–C": 2.28, "Sc–Sn": 2.99}, "neighbours": {"Sc1 and Sc2": "3 C at 2.28 to 2.30 Å, 4 W at 2.97 to 3.41 Å, 3 Sn at 2.99 to 3.05 Å and 5 Sc at 3.07 to 3.40 Å", "W": "3 C (1 at 2.09, 1 at 2.12 and 1 at 2.13 Å), 1 W at 2.91 Å, 8 Sc at 2.97 to 3.41 Å and 3 Sn (1 at 3.00, 1 at 3.01 and 1 at 3.07 Å)", "Sn1 and Sn2": "4 Sc at 2.99 to 3.05 Å, 2 W at 3.00 to 3.07 Å and 6 Sn (2 at 3.01 to 3.04 and 4 at 3.41 to 3.47 Å)", "C1": "2 W at 2.09 Å and 4 Sc (2 at 2.29 and 2 at 2.30 Å) [CW₂Sc₄ octahedron, angles 84 to 96°]", "C2": "2 W at 2.12 and 2.13 Å and 4 Sc (2 at 2.28 and 2 at 2.29 Å) [CW₂Sc₄ octahedron, angles 84 to 101°]"}, "lowest_mixture_of_other_formulas": [{"formula": "Sc4Sn2C", "space_group": "I4/mmm", "share_of_atoms": 0.583, "formation_energy_eV_per_atom": -0.855, "structure_is_from": "Alexandria"}, {"formula": "WC", "space_group": "P-6m2", "share_of_atoms": 0.333, "formation_energy_eV_per_atom": -0.177, "structure_is_from": "the Materials Project"}, {"formula": "Sn", "share_of_atoms": 0.083}], "energy_above_that_mixture_meV_per_atom": -15}, "notes_on_the_results": {"notes": ["Through its 3 C, each Sc shares edges with 2 Sc and 1 W, and corners with 5 Sc (Sc–C–Sc 90 to 180°) and 4 W. Through its 3 C, W shares edges with 2 Sc and 1 W, and corners with 8 Sc and 1 W (W–C–W 180°). That count leaves out Sn.", "The formation energy is relative to hcp Sc (ferromagnetic in r²SCAN, unlike the real metal; the moments lower that metal by about 40 meV per Sc atom), bcc W, grey Sn and graphite.", "No lower state came from starting with parallel or opposed spins."]}, "run_times": {"relaxation_and_ground_state": ["The learned potential PET-MAD, first guess at the structure, which DFT may not use (24 atoms): 10 s on 4 vCPUs (AMD EPYC).", "r²SCAN single point (24 atoms, 24 k-points, spin-polarised): 23 s on 4 vCPUs (Intel Xeon).", "r²SCAN single point, 11 runs: from 12 s to 67 s (both of those: 24 atoms, 100 k-points, spin-polarised, light settings) on 16 vCPUs, summing to 6.0 min.", "r²SCAN relaxation (24 atoms, 96 k-points, 5 steps): 35 s on 16 vCPUs (Intel Xeon).", "r²SCAN single point with band energies (24 atoms, 120 k-points, bands at 164 k-points): 30 s on 16 vCPUs (AMD EPYC).", "r²SCAN single point with density of states (24 atoms, 50 k-points, 400-point k-mesh for the density of states): 58 s on 16 vCPUs (AMD EPYC).", "r²SCAN+SOC single point with density of states (24 atoms, 50 k-points, 400-point k-mesh for the density of states): 2.1 min on 16 vCPUs (Intel Xeon).", "Together these used 2.7 vCPU-hours."]}}